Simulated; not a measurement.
{"formula": "LiSn2As2", "space_group": "R-3m", "property": "sound speeds, the Debye temperature, and rough estimates of the thermal conductivity", "method": {"name": "Christoffel's equation for sound, starting from the crystal as relaxed in optB86b-vdW", "program": "VASP 6.6.1", "run_in": "optB86b-vdW", "by_quantity": ["Debye temperature, longitudinal speed of sound, transverse speed of sound: optB86b-vdW, from the elastic constants"], "in_general": "The elastic constants, from strained cells in the ground state's own method, give the speeds and the Debye temperature. Cahill's model gives the conductivity of a glass, and Slack's formula a rough one for the crystal, with no scattering calculated and the anharmonicity guessed from Poisson's ratio. In our test on 51 measured crystals, with r²SCAN's elastic constants, Slack's was typically off by a factor of 2.6, either way. The ground state's own program gives the stresses. Our own scripts fit the elastic constants to them, and apply the published formulas.", "caveats": ["The real crystal has Sn in place of some of this Li. This is the ideal LiSn₂As₂."]}, "values": {"longitudinal_sound_speed_of_a_polycrystal_in_km/s": 3.43, "shear_sound_speed_of_a_polycrystal_in_km/s": 1.92, "Debye_mean_of_the_sound_speeds_in_km/s": 2.09, "highest_sound_speed_in_any_direction_in_km/s": 4.03, "lowest_sound_speed_in_any_direction_in_km/s": 1.59, "acoustic_impedance_of_a_polycrystal_in_MRayl": 19.2, "Debye_temperature_from_the_elastic_constants_in_K": 217, "least_lattice_thermal_conductivity_at_300_K_by_Cahill's_model_in_W/(m_K)": 0.48, "lattice_thermal_conductivity_at_300_K_by_Slack's_formula_in_W/(m_K)": null}, "structure": {"cell": {"a": 4.013, "c": 25.257}, "sites": [["Li", "3a", 0, 0, 0], ["Sn", "6c", 0, 0, 0.2148], ["As", "6c", 0, 0, 0.396]], "relaxed_in": "optB86b-vdW", "starting_structure": "a calculated one, made by putting other elements into a structure from the Materials Project or the Crystallography Open Database and relaxing it with the learned potential PET-OMat"}, "notes_on_the_results": {"notes": ["Sound, from the elastic constants by VASP's optB86b-vdW: in a polycrystal 3.43 km/s lengthwise and 1.92 in shear, from a bulk modulus of 38.4 GPa, a shear modulus of 20.5 GPa and a density of 5.58 g/cm³. Its acoustic impedance is 19.2 MRayl.", "The three waves' speeds in km/s are 4.03, 2.30 and 1.59 along a; 2.87, 1.60 and 1.60 along c. Over all directions they range from 1.59 to 4.03.", "Debye temperature: 217 K, from a mean speed of 2.09 km/s, which is over the single crystal's directions and weights the slowest waves most.", "Cahill's model gives 0.48 W/(m K) at 300 K for the conductivity that its lattice would have as a glass, which is roughly the least that it could have.", "In optB86b-vdW it is a metal, whose electrons carry and scatter heat, so Slack's estimate is left out."]}, "run_times": {"this_calculation": ["The learned potential PET-OMat, finite-difference Hessian to precondition DFT's relaxation, 4 runs (5 atoms): 8 to 9 s each on 4 vCPUs (AMD EPYC), summing to 35 s.", "VASP, optB86b-vdW relaxation in a fixed cell for the elastic constants, 4 runs (5 atoms, 17×17×17 k-mesh): from 30 min (3 steps) to 68 min (4 steps) on 16 vCPUs, summing to 3.0 h.", "Together these used 49 vCPU-hours."]}}